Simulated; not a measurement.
{"formula": "Fe2O2(TeO3)", "space_group": "P2_1/c", "property": "band gap and magnetic moments under pressure", "method": {"name": "r²SCAN+U (U = 2.5 eV on Fe), from cells of slightly less and more volume with the shape and atoms relaxed, at 0 K", "program": "dft", "known_error": "In our tests of r²SCAN on nine mostly stiff crystals without moments, the gap's dE/d ln V was on average 1.0 eV from the measured one and its dE/dP 7 meV per GPa, though a soft crystal's error per GPa can be many times that, and those tests say nothing of a magnet's slopes."}, "notes": ["The slopes leave out spin–orbit coupling, which can change them.", "The remaining notes are on the crystal's structure and ground state.", "In our tests on oxides, the gap in r²SCAN with a U missed measured ones by 0.5 eV on average, and was about as often too wide as too narrow.", "r²SCAN+U can choose the wrong magnetic order, or give one to a crystal that really has none."], "caution": "Some of these results are doubtful; see the notes after them.", "values": {"gap_slope_with_pressure_meV_per_GPa": 1.6, "gap_slope_with_log_volume_eV": -0.17, "least_direct_gap_slope_with_log_volume_eV": -0.05, "log_moment_slope_with_log_volume": 0.07, "hydrostatic_bulk_modulus_GPa": 102}, "structure": {"cell": {"a": 7.699, "b": 4.955, "c": 10.878, "beta": 103.07}, "sites": [["Fe", "4e", 0.0322, 0.0634, 0.3675], ["Fe", "4e", 0.1838, 0.04, 0.0928], ["Te", "4e", 0.3582, 0.5513, 0.3359], ["O", "4e", 0.0519, 0.7505, 0.4847], ["O", "4e", 0.0945, 0.625, 0.7308], ["O", "4e", 0.2321, 0.1056, 0.6851], ["O", "4e", 0.2594, 0.2078, 0.9362], ["O", "4e", 0.4233, 0.6293, 0.6576]], "relaxed_in": "r²SCAN+U (U = 2.5 eV on Fe)", "starting_structure": "a calculated one from the Materials Project"}, "ground_state": {"method": "r²SCAN+U", "program": "dft", "energy_above_hull_meV_per_atom": 1, "band_gap_eV": 2.45, "band_gap_with_spin_orbit_eV": 2.44, "magnetic_order": "antiferromagnetic"}, "notes_on_the_results": {"notes": ["With 2% less and more volume (steps of 0.02 in ln V), and the shape and atoms relaxed, in the same magnetic order, the pressure changes by +2.10 and −1.97 GPa, which is a bulk modulus of 102 GPa. Each 1% of volume changes a by 0.29%, b by 0.42% and c by 0.28%, and the angles too.", "The r²SCAN+U gap changes by +2 meV when squeezed and by −4 meV when stretched, so dE/d ln V is −0.17 eV and dE/dP is 1.6 meV per GPa.", "The least direct gap changes by −3 meV when squeezed and by −5 meV when stretched, so its dE/d ln V is −0.05 eV and its dE/dP is 0.5 meV per GPa. The two sides differ, so that slope is rough.", "The integral of the spin density's size, which is 1.14 μB per atom, changes by −0.14% when squeezed and by +0.14% when stretched, so d ln m/d ln V is 0.07.", "A slope of under 1 eV in the volume is within the method's error, so even its sign is unsure."]}, "run_times": {"this_property": ["r²SCAN+U relaxation in a fixed cell, 7 runs (32 atoms, 96 k-points, spin-polarised): from 84 s (3 steps) to 3.9 min (6 steps) on 16 vCPUs (AMD EPYC), summing to 20 min.", "r²SCAN+U single point with band energies, 3 runs (32 atoms, 96 k-points, spin-polarised): from 82 s to 99 s (both of those: bands at 55 k-points) on 16 vCPUs (AMD EPYC), summing to 4.5 min.", "Together these used 6.5 vCPU-hours."]}}